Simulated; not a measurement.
{"formula": "K3Tb3PaS8", "space_group": "R-3m", "property": "magnetic ground state among collinear orders", "method": {"name": "r²SCAN+rVV10", "program": "our DFT code", "known_error": "On compounds of Ce, Yb and the actinides in our tests, it told rightly whether a magnet has a net moment or is an antiferromagnet in 29 of 41, and gave moments to 30 of 43 that have no magnetic order. Its competing phases and elements may have used any of our builds. Put on one zero, their energies agreed within 0.13 meV per atom in nine of ten, but about one magnetic run in fifty ended in another state."}, "notes": ["The moments are spins alone, and a site's is that within a sphere whose radius is about 0.4 of its atom's shortest bond.", "The values with spin–orbit coupling rest on a further run, with no atom moved and the spins started along c. All the others leave it out. That run, and the one without it on the same k-points, are VASP's in r²SCAN, since our DFT code can't add it with our PAW files that hold 4f electrons in the core. VASP's hold them there too.", "Few compounds of Pa have been made, so a missing competing phase is likelier than usual.", "Tb is calculated as trivalent, with its 4f electrons held in the core, so their moment and levels are left out. Its PAW file is pslibrary's, regenerated with an added f projector that was set by agreement with VASP.", "A partly filled 5f shell has several states in r²SCAN, and a calculation can end in one that is up to 0.1 eV per atom above the lowest, with another gap and another ranking of the magnetic orders.", "The moments on protactinium are the spins alone, without the orbital moment, which opposes the spin and is usually as large or larger. The real moments on protactinium, and their order, may be quite different, or they may vanish.", "r²SCAN puts the filled 5f levels of protactinium too high and the empty ones too low, so the real gap may be much wider than r²SCAN's.", "The ground state's values with spin–orbit coupling are our DFT code's without it, plus the changes that VASP finds in r²SCAN, since our DFT code can't add it with our PAW files that hold 4f electrons in the core."], "caution": "Some of these results are doubtful; see the notes after them.", "values": {"magnetic_order_without_4f_moments": "ferromagnetic", "kind_of_order_is_decided_in_this_method": false, "net_moment_without_4f_moments_μB_per_formula_unit": 1.0, "magnetisation_without_4f_moments_T": 0.028, "site_moments_without_4f_moments_μB": {"Pa": 0.9}, "with_spin_orbit": {"sizes_of_spin_moments_without_4f_moments_μB": {"Pa": 0.87}, "net_spin_moment_without_4f_moments_μB_per_formula_unit": 0.95}, "without_it_on_the_same_k_points": {"sizes_of_spin_moments_without_4f_moments_μB": {"Pa": 0.91}, "net_spin_moment_without_4f_moments_μB_per_formula_unit": 1.0}, "list_of_orders": [{"order": "spins opposed in 2/3 of the Pa–Pa pairs at 8.06 Å and 1/3 at 8.70 Å", "energy_meV_per_magnetic_atom": -0.3}, {"order": "spins opposed in 2/3 of the Pa–Pa pairs at 8.06 Å and 2/3 at 8.70 Å", "energy_meV_per_magnetic_atom": -0.3}, {"order": "parallel spins", "energy_meV_per_magnetic_atom": 0}, {"order": "spins opposed in none of the Pa–Pa pairs at 8.06 Å and all at 8.70 Å", "energy_meV_per_magnetic_atom": 0.0}]}, "structure": {"cell": {"a": 8.063, "c": 22.035}, "sites": [["K", "9d", 0.5, 0, 0.5], ["Tb", "9e", 0.5, 0, 0], ["Pa", "3a", 0, 0, 0], ["S", "6c", 0, 0, 0.2656], ["S", "18h", 0.1654, 0.8346, 0.0669]], "relaxed_in": "r²SCAN+rVV10", "starting_structure": "a calculated one from the Alexandria database"}, "ground_state": {"method": "r²SCAN+rVV10", "program": "our DFT code", "energy_above_hull_meV_per_atom": 21}, "notes_on_the_results": {"notes": ["By their coarse meshes of k-points, the list's energies can be several meV off.", "The magnetic order is undecided, since the lowest states are too close to rank with confidence. One of them has opposed spins and no net moment, and the values are for another. The spins lie 8.1 Å or more apart and hardly couple, so they would be paramagnetic at all but the lowest temperatures.", "No state is clearly lower than this one, of those found from five collinear starts. The list's distances and energies, per Pa, are from rougher runs with fewer k-points, on the structure relaxed from parallel spins. With the full k-points, and relaxed only where that promised a gain, the best other state lies 0.3 meV per Pa lower. That is so slight that parallel spins are shown by convention. The gap depends on the order: in r²SCAN+rVV10 and on the same k-points, another state, with opposed spins and no net moment, has a gap that is 0.06 eV wider. The list leaves out the state without moments, which lies at +449.", "The ground state's band edges weren't searched for again with spin–orbit coupling, so its gap with that may be too wide."]}}